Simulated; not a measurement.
{"formula": "NiF2", "space_group": "P4_2/mnm", "property": "relaxed structure and ground state", "method": {"name": "r²SCAN", "program": "VASP 6.6.1", "in_general": "The crystal is relaxed with density functional theory in VASP, a plane-wave PAW code, using r²SCAN, a meta-GGA functional, with spin. DFT starts from a learned potential's guess (PET-MAD or PET-OMat) where that lies near the starting structure, and from the starting structure too where the guess goes far. A few collinear magnetic orders are tried wherever a moment survives, and the relaxation keeps the starting symmetry unless such an order lowers it. All this is at 0 K, for perfectly ordered crystals, without zero-point energy, spin–orbit coupling, a Hubbard U or long-range dispersion forces. VASP gives the energies, forces and stresses, and our own optimiser moves the atoms and the cell, with the stress corrected for the finite cutoff."}, "values": {"volume_Å3_per_atom": 11.05, "density_g_per_cm3": 4.84, "formation_energy_eV_per_atom": -2.272, "cohesive_energy_eV_per_atom": 4.37, "band_gap_eV": 3.07, "least_direct_gap_eV": 3.13, "magnetic_order": "antiferromagnetic", "net_spin_moment_μB_per_formula_unit": 0.0, "largest_atomic_spin_moment_μB": 1.71}, "structure": {"cell": {"a": 4.653, "c": 3.064}, "sites": [["Ni", "2a", 0, 0, 0], ["F", "4f", 0.3029, 0.3029, 0]], "relaxed_in": "r²SCAN", "starting_structure": "a measured one from the Crystallography Open Database", "before_relaxation": {"space_group": "P4_2/mnm", "cell": {"a": 4.65, "c": 3.084}, "sites": [["Ni", "2a", 0, 0, 0], ["F", "4f", 0.3036, 0.3036, 0]]}}, "measured": ["Measured at an unlisted temperature: a = 4.650 Å and c = 3.084 Å (Costa et al., Acta Crystallographica B, 1993; COD 2100985). The relaxed volume is 0.5% smaller. In the measured cell, the relaxed fractional coordinates put every atom within 0.01 Å of its measured place."], "notes_on_the_results": {"notes": ["Relaxed NiF₂: space group P4_2/mnm, 6 atoms in the primitive cell, 11.05 Å³ per atom, 4.84 g/cm³", "Neighbours: Ni has 6 F (2 at 1.99 and 4 at 2.01 Å) [NiF₆ octahedron, angles 80 to 100°]. F has 3 Ni (1 at 1.99 and 2 at 2.01 Å). The shortest Ni–Ni distance is 3.06 Å.", "Formation energy: −2.272 eV per atom, from ferromagnetic fcc Ni (space group Fm-3m) and F₂ molecules.", "Cohesive energy: 4.37 eV per atom, from free atoms. The elements' own are Ni 4.63, F 0.84. These all leave out spin–orbit coupling, which usually lowers a free atom's energy more than a bound one's, and so would probably lower the crystal's cohesive energy by up to about 0.03 eV per atom.", "Magnetism: antiferromagnetic, with no net moment. Spins are parallel out to 3.06 Å, and opposed in all of the Ni–Ni pairs at 3.63 Å and in none at 4.65 Å. The spins form alternating (100) layers, 2.3 Å apart. The moments within atomic spheres, whose radii are about 0.4 of each atom's shortest bond and so grow with it, are Ni ±1.71, F ±0.04 μB.", "This is the lowest state found from ten collinear starts. On the structure relaxed from parallel spins, rougher runs with fewer k-points give the states these energies in meV per Ni, by the share of Ni–Ni pairs that are opposed: this order (none at 3.08 Å, all at 3.63 Å and none at 4.65 Å), −31; half at 3.08 Å, 3/4 at 3.63 Å and none at 4.65 Å, −25; all at 3.08 Å, half at 3.63 Å and half at 4.65 Å, −17.9; all at 3.08 Å, half at 3.63 Å and all at 4.65 Å, −17.6; parallel, 0. With each relaxed and with the full k-points, this state lies 31 meV per Ni below parallel spins. The list leaves out further states, from −16.6 up.", "Band gap (r²SCAN): 3.07 eV, indirect, from Γ to M. The least direct gap is 3.13 eV, at M."]}, "run_times": {"this_calculation": ["VASP, r²SCAN single point, 14 runs: from 31 s (6 atoms, 72 k-points, light settings) to 8.0 min (24 atoms, 18 k-points, spin-polarised, light settings) on 4 vCPUs (AMD EPYC), summing to 38 min.", "The learned potential PET-OMat, finite-difference Hessian to precondition DFT's relaxation, 2 runs (6 atoms): 9 to 13 s each on 4 vCPUs.", "VASP, r²SCAN relaxation (6 atoms, 72 k-points, spin-polarised, 2 steps): 2.4 min on 4 vCPUs (AMD EPYC).", "VASP, r²SCAN relaxation (6 atoms, 300 k-points, spin-polarised, 2 steps): 93 s on 16 vCPUs (Intel Xeon).", "VASP, r²SCAN single point with band energies (6 atoms, 300 k-points, bands at 191 k-points, spin-polarised): 2.2 min on 16 vCPUs (Intel Xeon).", "Together these used 3.7 vCPU-hours."]}}